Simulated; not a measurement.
{"formula": "PaTcO5", "space_group": "C2/c", "property": "magnetic ground state among collinear orders", "method": {"name": "r²SCAN", "program": "dft", "known_error": "On oxides and halides that come out as metals without a U in our tests, it told rightly whether a magnet has a net moment or is an antiferromagnet in 25 of 44, and gave moments to 32 of 38 that have no magnetic order. Its competing phases and elements may have used any of our builds. Put on one zero, their energies agreed within 0.13 meV per atom in nine of ten, but about one magnetic run in fifty ended in another state."}, "notes": ["The moments are spins alone, and a site's is that within a sphere whose radius is about 0.4 of its atom's shortest bond. That holds only a third to three quarters of a 4d or 5d ion's spin.", "A label such as O1 counts that element's sites, in the structure's order.", "The values with spin–orbit coupling rest on a further run, with no atom moved and the spins started along c. All the others leave it out.", "The polarisation is averaged over about 0.1 eV.", "Few compounds of Pa have been made, so a missing competing phase is likelier than usual.", "Without a U, r²SCAN can turn an insulating oxide or halide with moments into a metal.", "r²SCAN can give a metal moments that are too large, or that the real one lacks, and can choose the wrong order."], "caution": "Some of these results are doubtful; see the notes after them.", "values": {"magnetic_order": "ferromagnetic", "kind_of_order_is_decided_in_this_method": true, "net_moment_μB_per_formula_unit": 2.0, "magnetisation_T": 0.24, "site_moments_μB": {"Pa": 0.06, "Tc": 1.1, "O1": 0.04, "O2": 0.04}, "spin_polarisation_at_fermi_level_percent": 100, "whole_band_gap_of_the_insulating_spin_eV": 2.06, "with_spin_orbit": {"sizes_of_spin_moments_μB": {"Tc": 1.09}, "net_spin_moment_μB_per_formula_unit": 1.99}, "without_it_on_the_same_k_points": {"sizes_of_spin_moments_μB": {"Tc": 1.1}, "net_spin_moment_μB_per_formula_unit": 2.0}, "list_of_orders": [{"order": "parallel spins", "energy_meV_per_magnetic_atom": 0}, {"order": "spins opposed in none of the Tc–Tc pairs at 3.74 Å and 1/4 at 5.44 Å", "energy_meV_per_magnetic_atom": 11.6}, {"order": "spins opposed in half of the Tc–Tc pairs at 3.74 Å and 1/4 at 5.44 Å", "energy_meV_per_magnetic_atom": 14.0}, {"order": "spins opposed in none of the Tc–Tc pairs at 3.74 Å and half at 5.44 Å", "energy_meV_per_magnetic_atom": 29}, {"order": "spins opposed in all of the Tc–Tc pairs at 3.74 Å and half at 5.44 Å", "energy_meV_per_magnetic_atom": 71}]}, "structure": {"cell": {"a": 8.758, "b": 6.445, "c": 7.49, "beta": 115.13}, "sites": [["Pa", "4e", 0, 0.4561, 0.25], ["Tc", "4a", 0, 0, 0], ["O", "4e", 0, 0.0831, 0.25], ["O", "8f", 0.0123, 0.2995, 0.9676], ["O", "8f", 0.2407, 0.023, 0.6239]], "relaxed_in": "r²SCAN", "starting_structure": "a calculated one from the Alexandria database"}, "ground_state": {"method": "r²SCAN", "program": "dft", "energy_above_hull_meV_per_atom": 46}, "notes_on_the_results": {"notes": ["By their coarse meshes of k-points, the list's energies can be several meV off.", "The pairs that O bridges at over 140° are Tc–O–Tc at 3.74 Å (148°).", "This is the lowest state found from 11 collinear starts. The list's distances and energies, per Tc, are from rougher runs with fewer k-points, on the structure relaxed from parallel spins. With the two compared states relaxed and with the full k-points, the best other state of short period (spins opposed in none of the pairs at 3.74 Å and half at 5.44 Å) lies 21 meV per Tc higher. An order that turns over less often, as with two layers up and two down, or unevenly, as with one spin in four, lies closer to parallel spins, at +9.3 meV per Tc with the full k-points, but isn't counted as the best other state. At least one more order whose period is longer than the shortest in its direction lies closer too, and isn't counted either. The list leaves out further states, from +37 up.", "It is a half-metal, with its gap in the minority spin."]}}